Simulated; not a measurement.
{"formula": "SrLaMg2", "space_group": "P4/mmm", "property": "magnetic ground state among collinear orders", "method": {"name": "r²SCAN", "program": "dft", "known_error": "On metals with no moment on V to Ni or in an f shell in our tests, it told rightly whether a magnet has a net moment or is an antiferromagnet in 4 of 7, gave moments to 7 of 18 that have no magnetic order, and made weak magnets' moments several times too large. Its competing phases and elements may have used any of our builds. Put on one zero, their energies agreed within 0.13 meV per atom in nine of ten, but about one magnetic run in fifty ended in another state."}, "notes": ["The moments are spins alone, and a site's is that within a sphere whose radius is about 0.4 of its atom's shortest bond."], "caution": "Some of these results are doubtful; see the notes after them.", "structure": {"cell": {"a": 4.111, "c": 8.118}, "sites": [["Sr", "1a", 0, 0, 0], ["La", "1b", 0, 0, 0.5], ["Mg", "2h", 0.5, 0.5, 0.2714]], "relaxed_in": "r²SCAN", "starting_structure": "a calculated one from the Alexandria database"}, "values": {"magnetic_order": "antiferromagnetic", "kind_of_order_is_decided_in_this_method": false, "net_moment_μB_per_formula_unit": 0.0, "site_moments_μB": {"La": [0.17, -0.17]}}, "ground_state": {"method": "r²SCAN", "program": "dft", "energy_above_hull_meV_per_atom": 35}, "notes_on_the_results": {"notes": ["By their coarse meshes of k-points, the list's energies can be several meV off.", "Learned potentials relaxed some other structures of this formula and put them higher, and DFT didn't calculate them, so one may still be lower.", "The magnetic order is undecided, since the lowest states are too close to rank with confidence. One of them has a net moment of 0.4 μB per formula unit, and the values are for another. Spins are parallel out to 5.81 Å, and opposed in all of the La–La pairs at 8.12 Å and in none at 8.22 Å. The spins form alternating (001) layers, 8.1 Å apart. DFT often gives a metal weak moments that the real one lacks, so this one's may not be real.", "This is the lowest state found from eight collinear starts. The list's distances and energies, per La, are from rougher runs with fewer k-points, on the structure relaxed from parallel spins. With the full k-points, and relaxed only where that promised a gain, this state lies 0.6 meV per La below parallel spins. Relaxing this order promised next to no gain, so its structure is the one to which the parallel start relaxed."]}}